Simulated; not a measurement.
{"material": "amorphous SiO₂/largely crystalline HfO₂ with an oxide layer of 50% Be and 50% Mg", "family": "dipole layers between amorphous silica and largely crystalline hafnia", "design": {"dopant": "Mg", "codopant": "Be", "share": 50}, "added_cations_1e14_per_cm2": {"Be": 3.63, "Mg": 3.63}, "method": "Learned potentials made this structure. NEP89 quenched the two films, and PET-MAD relaxed them, and then, with every mass set to 25 u, melted the middle of the stack at 5000 K, held it at 3200 K for 4.5 ps, cooled it to 1400 K in 9 ps and then to 100 K, and relaxed it. r²SCAN at 500 eV (PAW, Γ point, dipole correction) then relaxed it for up to 12 steps, towards 0.12 eV/Å. Atoms tagged 0 stayed where the potentials put them, and those tagged 2 moved as one body. The undoped stacks' and crystalline oxides' values were calculated beforehand in the DFT code, with the same PAW files. A threshold shift is the vacuum step of a blank, which is the same stack with a layer of HfO₂, less this stack's.", "check_against_measurements": "This method missed its check: for six elements, differences between mean shifts were 0.32 V off, where 0.25 was allowed and predicting no change gives 0.44. That supports a large change's direction, and not its size. The other quantities are unchecked. No measured shift was compared for Be.", "limits": "There is no silicon channel, gate metal or fixed charge, and the layer was put at the interface by hand. The potentials have no explicit long-range electrostatics. PET-MAD's energies favour large dipoles more than r²SCAN's do, so it probably exaggerates differences between layers. The slab's free faces can set its gap. The melt's height is fixed by an assumed volume for each oxide, which the added thickness mostly repeats.", "note": "This is one small glass. Its step scatters from glass to glass by 0.6 to 1.2 V, depending on the layer, so only the mean of many is a prediction. A state's shares are as the DFT code divides it among the atoms, and another division would give other shares.", "zero_of_the_shifts": "The blank only adds HfO₂ to HfO₂, which should shift nothing, yet its vacuum step lies 0.26 ± 0.05 V from that of the stack with no layer, for an unknown cause. So the zero of these shifts is unsure by about that much, and those from the blank were mostly more negative than the measured ones. This layer's mean shift is negative from the blank and positive from the stack with no layer, so the calculation doesn't show which way it moves a threshold.", "threshold_shift_of_all_cells_V": {"mean": -0.134, "standard_error": 0.073, "cells": 125, "mean_from_the_stack_with_no_layer": 0.137}, "r2SCAN": {"vacuum_step_hafnia_less_silica_eV": -2.04, "slab_gap_eV": 3.566, "highest_filled_state_shares": {"O": 0.93, "Si": 0.0, "Hf": 0.01, "Mg": 0.01, "Be": 0.04}, "lowest_empty_state_shares": {"O": 0.4, "Si": 0.0, "Hf": 0.59, "Mg": 0.0, "Be": 0.01}, "threshold_shift_V": 0.688, "largest_force_left_eV_per_angstrom": 0.071, "dopants": {"Be": {"effective_coordination_number": 3.31, "oxygen_bond_angstrom": 1.61, "share_of_its_oxygens_on_Si": 0.22, "share_of_its_oxygens_on_Hf": 0.67}, "Mg": {"effective_coordination_number": 4.74, "oxygen_bond_angstrom": 2.055, "share_of_its_oxygens_on_Si": 0.27, "share_of_its_oxygens_on_Hf": 0.8}}, "Si_O_Si_bridges": 45, "oxygens_on_one_Si": 7, "O_O_bonds": 0}, "structure_from_the_learned_potentials": {"cell_angstrom": [10.5, 10.5, 27.0], "elements": "O O O O Si O O Si O Si O Si O O O O O Si Si O O Si Si Si O Si O O O Si O O O Si Si O O O Si O Si O O Si O Si O O Si O O O O O Si O O O O O O Si O Si Si O O O Si O O Si O O Hf O O O O O Hf O Hf Hf O O O Hf Hf O Hf Hf O O Hf Hf O O O O O O O O O Hf O O Hf Hf O O O O O O O Hf O O O Hf Hf Hf O Hf Hf O O O Hf O O O Hf O O O Hf O Hf O Hf O O Mg Mg Be O Be O O Be O Mg O Be Mg O O", "tags": "1110101011001110101010100111111101010000011100000000000110011100111100011122121222121121222221111111221212212122121121211121112222122112211121221111111111111111", "positions_angstrom": [[4.639, 4.748, 11.53], [7.641, 8.297, 9.424], [6.243, 9.232, 11.413], [5.884, 2.443, 5.319], [0.546, 0.39, 10.613], [0.564, 1.267, 5.234], [6.884, 1.615, 11.894], [8.22, 1.629, 8.119], [8.671, 5.974, 9.208], [3.251, 4.669, 10.753], [4.979, 0.571, 7.085], [3.121, 4.092, 7.502], [4.39, 1.278, 11.835], [0.763, 9.685, 9.564], [2.838, 9.309, 13.476], [8.508, 2.124, 5.08], [9.837, 0.187, 11.62], [9.2, 8.319, 5.696], [1.477, 8.416, 8.848], [8.0, 7.351, 5.09], [5.662, 0.583, 9.841], [5.835, 0.018, 8.338], [6.611, 7.886, 10.624], [1.862, 1.843, 8.596], [3.276, 1.653, 5.45], [4.433, 7.906, 8.805], [8.364, 1.99, 9.692], [3.271, 4.704, 9.078], [9.942, 5.802, 11.456], [0.809, 6.634, 11.118], [7.773, 4.188, 10.96], [0.764, 7.149, 9.574], [7.012, 6.582, 7.367], [8.452, 5.645, 10.791], [3.934, 6.487, 5.989], [3.027, 8.486, 9.342], [9.583, 1.3, 7.316], [5.411, 6.386, 5.295], [4.66, 1.943, 6.269], [0.157, 7.94, 5.047], [6.974, 6.236, 5.766], [0.916, 7.883, 12.16], [2.132, 5.732, 11.27], [8.062, 2.601, 11.175], [1.915, 0.639, 7.505], [9.534, 1.0, 5.712], [1.792, 3.168, 7.634], [2.84, 7.321, 5.13], [8.152, 7.243, 8.328], [7.395, 0.229, 7.931], [2.162, 9.77, 5.244], [4.149, 7.168, 7.431], [7.429, 4.682, 5.448], [3.195, 5.057, 6.214], [1.643, 8.293, 5.627], [3.206, 1.666, 9.472], [5.245, 7.196, 10.018], [9.048, 9.944, 5.445], [7.467, 2.858, 7.361], [7.421, 6.742, 11.461], [2.599, 3.249, 11.421], [5.792, 0.346, 11.514], [4.41, 3.12, 7.358], [1.981, 0.748, 5.859], [3.069, 1.741, 11.074], [0.626, 1.719, 9.639], [5.46, 8.996, 8.284], [9.226, 2.588, 12.286], [7.337, 3.072, 5.753], [9.196, 7.953, 7.299], [1.437, 8.235, 7.224], [1.353, 8.571, 13.57], [6.221, 3.888, 13.758], [0.595, 8.835, 18.23], [2.296, 0.436, 21.525], [0.544, 6.835, 21.949], [5.781, 5.448, 16.001], [2.3, 9.683, 19.941], [4.123, 0.566, 18.167], [5.797, 9.69, 19.937], [9.296, 0.438, 21.523], [5.797, 7.163, 20.138], [9.205, 9.496, 17.751], [5.796, 0.44, 21.522], [3.053, 6.025, 16.499], [9.687, 0.641, 16.706], [5.796, 1.913, 20.132], [7.966, 1.776, 16.586], [7.548, 8.277, 20.421], [7.547, 4.395, 21.894], [5.796, 5.69, 21.526], [0.548, 3.023, 20.423], [4.048, 4.394, 21.898], [7.848, 1.333, 14.59], [7.302, 7.068, 16.532], [9.677, 1.077, 13.463], [5.626, 10.462, 13.318], [0.308, 5.675, 17.151], [2.204, 3.369, 16.227], [3.687, 1.869, 14.486], [0.547, 4.393, 21.894], [9.297, 7.158, 20.128], [5.968, 2.7, 16.268], [7.55, 6.837, 21.948], [7.439, 8.352, 18.295], [7.548, 3.027, 20.42], [2.297, 7.156, 20.135], [7.576, 5.599, 17.91], [4.046, 8.275, 20.425], [9.36, 4.476, 17.841], [7.547, 9.645, 21.896], [0.545, 9.642, 21.892], [7.585, 3.1, 18.267], [2.297, 1.906, 20.133], [2.05, 0.83, 16.747], [4.1, 8.483, 18.377], [4.045, 6.836, 21.953], [5.972, 4.245, 17.693], [9.298, 1.909, 20.133], [7.422, 0.301, 17.806], [4.051, 3.517, 18.098], [3.787, 1.864, 16.645], [4.046, 3.026, 20.423], [4.567, 9.138, 14.653], [4.177, 7.212, 14.597], [2.464, 9.665, 17.818], [2.296, 5.686, 21.526], [5.796, 4.441, 19.939], [4.046, 1.586, 21.949], [4.048, 9.644, 21.898], [5.813, 1.826, 14.153], [7.546, 1.587, 21.946], [9.294, 9.686, 19.938], [0.421, 9.874, 13.926], [5.67, 9.733, 17.767], [9.298, 4.436, 19.937], [0.547, 1.584, 21.952], [0.54, 3.309, 18.321], [2.118, 4.715, 17.66], [3.033, 8.882, 16.068], [9.296, 5.689, 21.52], [9.316, 3.25, 16.288], [0.548, 8.272, 20.42], [2.299, 4.435, 19.942], [5.153, 0.36, 15.869], [2.394, 3.44, 14.228], [2.134, 0.622, 13.801], [4.208, 5.748, 15.233], [8.134, 5.851, 15.105], [4.875, 4.547, 13.033], [1.315, 7.407, 14.73], [9.05, 8.099, 16.299], [2.789, 7.351, 15.569], [1.878, 0.722, 11.618], [10.159, 6.691, 15.517], [0.776, 2.039, 14.218], [6.86, 4.942, 14.768], [0.57, 2.105, 16.408], [3.804, 4.712, 14.13], [5.986, 8.498, 16.095]]}, "structure_after_r2SCAN": {"cell_angstrom": [10.5, 10.5, 27.0], "elements": "O O O O Si O O Si O Si O Si O O O O O Si Si O O Si Si Si O Si O O O Si O O O Si Si O O O Si O Si O O Si O Si O O Si O O O O O Si O O O O O O Si O Si Si O O O Si O O Si O O Hf O O O O O Hf O Hf Hf O O O Hf Hf O Hf Hf O O Hf Hf O O O O O O O O O Hf O O Hf Hf O O O O O O O Hf O O O Hf Hf Hf O Hf Hf O O O Hf O O O Hf O O O Hf O Hf O Hf O O Mg Mg Be O Be O O Be O Mg O Be Mg O O", "tags": "1110101011001110101010100111111101010000011100000000000110011100111100011122121222121121222221111111221212212122121121211121112222122112211121221111111111111111", "positions_angstrom": [[4.764, 4.681, 11.358], [7.636, 8.297, 9.416], [6.136, 9.192, 11.314], [5.884, 2.443, 5.319], [0.55, 0.32, 10.53], [0.564, 1.267, 5.234], [6.908, 1.712, 11.816], [8.22, 1.629, 8.119], [8.72, 6.007, 9.214], [3.308, 4.605, 10.728], [4.979, 0.571, 7.085], [3.121, 4.092, 7.502], [4.402, 1.153, 11.774], [0.703, 9.61, 9.484], [3.061, 9.375, 13.288], [8.508, 2.124, 5.08], [9.85, 0.111, 11.555], [9.2, 8.319, 5.696], [1.493, 8.366, 8.829], [8.0, 7.351, 5.09], [5.727, 0.651, 9.806], [5.835, 0.018, 8.338], [6.594, 7.846, 10.583], [1.862, 1.843, 8.596], [3.276, 1.653, 5.45], [4.426, 7.886, 8.811], [8.407, 2.003, 9.671], [3.251, 4.688, 9.074], [10.003, 5.87, 11.474], [0.906, 6.602, 11.058], [7.879, 4.223, 10.95], [0.853, 7.033, 9.499], [7.012, 6.582, 7.367], [8.52, 5.688, 10.794], [3.934, 6.487, 5.989], [3.03, 8.468, 9.366], [9.583, 1.3, 7.316], [5.411, 6.386, 5.295], [4.66, 1.943, 6.269], [0.157, 7.94, 5.047], [6.974, 6.236, 5.766], [1.092, 7.942, 11.966], [2.185, 5.646, 11.298], [8.151, 2.639, 11.135], [1.915, 0.639, 7.505], [9.534, 1.0, 5.712], [1.792, 3.168, 7.634], [2.84, 7.321, 5.13], [8.152, 7.243, 8.328], [7.395, 0.229, 7.931], [2.162, 9.77, 5.244], [4.149, 7.168, 7.431], [7.429, 4.682, 5.448], [3.195, 5.057, 6.214], [1.643, 8.293, 5.627], [3.209, 1.722, 9.468], [5.258, 7.116, 9.972], [9.048, 9.944, 5.445], [7.467, 2.858, 7.361], [7.444, 6.754, 11.459], [2.704, 3.189, 11.524], [5.84, 0.348, 11.44], [4.41, 3.12, 7.358], [1.981, 0.748, 5.859], [3.074, 1.655, 11.071], [0.609, 1.681, 9.602], [5.436, 9.006, 8.336], [9.36, 2.565, 12.19], [7.337, 3.072, 5.753], [9.196, 7.953, 7.299], [1.437, 8.235, 7.224], [1.597, 8.608, 13.353], [6.508, 3.95, 13.51], [0.893, 8.864, 17.914], [2.596, 0.465, 21.198], [0.843, 6.864, 21.622], [6.084, 5.494, 15.709], [2.599, 9.712, 19.614], [4.346, 0.592, 17.9], [6.097, 9.719, 19.611], [9.595, 0.467, 21.196], [6.096, 7.192, 19.811], [9.508, 9.509, 17.424], [6.096, 0.469, 21.195], [3.373, 6.053, 16.223], [9.989, 0.683, 16.432], [6.096, 1.942, 19.805], [8.254, 1.798, 16.349], [7.847, 8.306, 20.094], [7.847, 4.424, 21.568], [6.096, 5.719, 21.199], [0.848, 3.052, 20.096], [4.347, 4.423, 21.571], [8.084, 1.313, 14.399], [7.605, 7.107, 16.223], [9.917, 1.062, 13.335], [5.893, 10.503, 13.181], [0.599, 5.692, 16.808], [2.501, 3.387, 15.948], [3.994, 1.893, 14.305], [0.846, 4.422, 21.568], [9.597, 7.187, 19.802], [6.24, 2.73, 16.011], [7.849, 6.866, 21.621], [7.742, 8.364, 17.969], [7.847, 3.056, 20.094], [2.596, 7.185, 19.808], [7.881, 5.637, 17.603], [4.345, 8.304, 20.098], [9.655, 4.52, 17.516], [7.846, 9.674, 21.569], [0.845, 9.671, 21.565], [7.874, 3.145, 17.966], [2.596, 1.935, 19.807], [2.347, 0.796, 16.289], [4.4, 8.506, 18.055], [4.344, 6.865, 21.626], [6.266, 4.299, 17.39], [9.597, 1.938, 19.807], [7.723, 0.308, 17.538], [4.352, 3.565, 17.81], [4.096, 1.92, 16.394], [4.346, 3.055, 20.096], [4.839, 9.12, 14.375], [4.458, 7.202, 14.274], [2.761, 9.684, 17.495], [2.596, 5.715, 21.2], [6.096, 4.47, 19.613], [4.346, 1.615, 21.622], [4.348, 9.673, 21.571], [6.089, 1.894, 13.931], [7.845, 1.616, 21.62], [9.594, 9.715, 19.611], [0.636, 9.838, 13.847], [5.958, 9.762, 17.451], [9.597, 4.464, 19.61], [0.846, 1.613, 21.626], [0.822, 3.328, 18.002], [2.413, 4.746, 17.339], [3.31, 8.855, 15.782], [9.596, 5.718, 21.194], [9.582, 3.282, 15.987], [0.847, 8.301, 20.093], [2.598, 4.464, 19.615], [5.423, 0.355, 15.669], [2.668, 3.39, 13.845], [2.316, 0.532, 14.204], [4.503, 5.758, 14.958], [8.448, 5.878, 14.797], [5.129, 4.553, 12.83], [1.618, 7.38, 14.453], [9.348, 8.129, 15.969], [3.069, 7.336, 15.26], [1.879, 0.626, 11.498], [10.418, 6.688, 15.158], [1.024, 2.04, 14.048], [7.166, 5.004, 14.469], [0.849, 2.184, 16.148], [4.079, 4.681, 13.934], [6.265, 8.503, 15.794]]}, "run_times": ["melt and quench of 2 cells with the learned potential PET-MAD, 64 runs (160 atoms): 2,148 to 7,943 s each on 4 vCPUs (AMD EPYC, Intel Xeon).", "r²SCAN relaxation, 126 runs (160 atoms): 101 to 791 s each on 16 vCPUs (AMD EPYC, Intel Xeon).", "HSE06 single point, 4 runs (160 atoms): 426 to 880 s each on 16 vCPUs (AMD EPYC, Intel Xeon)."]}